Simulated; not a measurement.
{"formula": "Ba4Zr3S10", "space_group": "I4/mmm", "property": "surface energy and band edges", "of": {"face": "(1 0 1)", "termination": "half a plane of S, with Ba at 0.34 Å, S at 0.69 Å, Ba at 0.99 Å and S at 1.42 Å beneath it as cut"}, "method": {"name": "r²SCAN+rVV10 on a slab", "program": "dft"}, "notes": ["The cut leaves half of one plane on each side, and a face that ends in a whole plane can have very different values.", "The cut breaks 17.8 Ba–S (3.31 to 3.57 Å) and 3.3 Zr–S (2.50 Å) bonds per nm², for the two new faces together.", "The slab is bare and stoichiometric. A learned potential (PET-OMat) chose its cut and starting positions, from which r²SCAN+rVV10 relaxed it, with its middle held."], "caution": "Some of these results are doubtful; see the notes after them.", "structure": {"cell": {"a": 5.001, "c": 35.61}, "sites": [["Ba", "4e", 0, 0, 0.3001], ["Ba", "4e", 0, 0, 0.4322], ["Zr", "2a", 0, 0, 0], ["Zr", "4e", 0, 0, 0.143], ["S", "4c", 0, 0.5, 0], ["S", "4e", 0, 0, 0.0705], ["S", "4e", 0, 0, 0.2132], ["S", "8g", 0, 0.5, 0.1392]], "relaxed_in": "r²SCAN+rVV10", "starting_structure": "a calculated one from the Materials Project", "slab": {"atoms": 170, "thickness_A": 24.8, "surface_cell": {"a": 10.0, "b": 18.15, "gamma": 97.9}}}, "values": {"surface_energy_J_per_m2": null, "ionisation_energy_eV": null, "electron_affinity_eV": null}, "ground_state": {"method": "r²SCAN+rVV10", "program": "dft", "energy_above_hull_meV_per_atom": 13, "magnetic_order": "none"}, "notes_on_the_results": {"notes": ["More than 3.5 Å below the face, neighbouring atoms move 0.6 Å against each other as the slab relaxes, so it may no longer be a piece of this crystal. So its figures are unreliable, and none is given as a value.", "The remaining notes are on the crystal's structure and ground state.", "At its size, the gap in r²SCAN+rVV10 is typically 20 to 40% too narrow, by our tests, and can be under half the real one."], "on_the_method": {"known_error": "None applies, since it gives no value."}}, "run_times": {"this_property": ["The learned potential PET-OMat, first guess at the structure, which DFT may not use (17 atoms): 12 s on 4 vCPUs (AMD EPYC).", "The learned potential PET-OMat, screening and relaxations of candidate slabs, 4 runs: from 82 s (at most 128 atoms, 1 face) to 5.9 min (at most 128 atoms, 12 faces) on 16 vCPUs, summing to 17 min.", "r²SCAN+rVV10 relaxation in a fixed cell, 8 runs (cell with vacuum): from 14 s (34 atoms, 25 k-points, 3 steps) to 9.4 min (170 atoms, 6 k-points, 7 steps) on 16 vCPUs (AMD EPYC), summing to 26 min.", "r²SCAN+rVV10 single point, 3 runs (17 atoms): from 17 s (16 k-points, cell with vacuum) to 31 s (72 k-points) on 4 vCPUs (AMD EPYC), summing to 77 s.", "r²SCAN+rVV10 single point, 11 runs: from 18 s (34 atoms, 36 k-points, cell with vacuum) to 6.0 min (170 atoms, 6 k-points, cell with vacuum) on 16 vCPUs, summing to 27 min.", "r²SCAN+rVV10 single point with band energies, 4 runs (cell with vacuum): from 49 s (34 atoms, 36 k-points, bands at 17 k-points) to 9.8 min (170 atoms, 6 k-points, bands at 10 k-points) on 16 vCPUs (AMD EPYC), summing to 20 min.", "r²SCAN+rVV10 single point with band energies (17 atoms, 49 k-points, bands at 1 k-point): 17 s on 4 vCPUs (AMD EPYC).", "HSE06 single point with band energies, 2 runs (17 atoms, 49 k-points, bands at 1 k-point): 33 to 43 s each on 16 vCPUs (AMD EPYC).", "HSE06 single point (17 atoms, 16 k-points, cell with vacuum): 2.0 min on 16 vCPUs (AMD EPYC).", "HSE06 single point (85 atoms, 4 k-points, cell with vacuum): 1.8 h on 32 vCPUs (Intel Xeon).", "Together these used 83 vCPU-hours.", "These runs were for 4 cuts of its faces together."]}}